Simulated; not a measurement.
{"formula": "KLiZrTe3", "space_group": "P2_1/m", "property": "Bader charges", "method": {"name": "r²SCAN+rVV10, with Bader's analysis of the density", "program": "our DFT code", "known_error": "In our tests on over 100 crystals, our DFT code's and VASP's mean charges of an element differed by 0.01 e in the median, and by about 0.3 e at most, in perchlorates, where our DFT code's match a calculation with all the electrons."}, "notes": ["Sites are numbered by element in the order of the structure's list, and are given only where an element's atoms differ by 0.05 e or more.", "A Bader charge is not an oxidation state: in a salt it's usually smaller, and in an alloy it also counts how the atoms share the space.", "Our own script averages the atoms' charges, and gives any maximum of the density on a bond between two like atoms of a non-metal or metalloid to those atoms.", "The values leave out spin–orbit coupling.", "The remaining notes are on the crystal's structure and ground state.", "Without spin–orbit coupling, a narrow gap in r²SCAN+rVV10 of a compound of Sb, Te, Hg or Tl can be too wide as well as too narrow.", "With spin–orbit coupling a gap in r²SCAN+rVV10 is usually too narrow, so it needn't be nearer the real one than the gap without."], "structure": {"cell": {"a": 9.189, "b": 4.243, "c": 10.136, "beta": 107.98}, "sites": [["K", "2e", 0.2171, 0.25, 0.2621], ["Li", "2e", 0.0777, 0.25, 0.6004], ["Zr", "2e", 0.6824, 0.25, 0.1597], ["Te", "2e", 0.114, 0.25, 0.8761], ["Te", "2e", 0.5442, 0.25, 0.8508], ["Te", "2e", 0.7644, 0.25, 0.4523]], "relaxed_in": "r²SCAN+rVV10", "starting_structure": "a calculated one from the Alexandria database"}, "values": {"mean_charges_e": {"K": 0.81, "Li": 0.86, "Zr": 1.84, "Te": -1.17}, "charges_of_unlike_sites_e": {"Te1": -1.15, "Te2": -1.05, "Te3": -1.31}, "mean_basin_volumes_Å3": {"K": 22.5, "Li": 3.8, "Zr": 15.3, "Te": 48.2}}, "ground_state": {"method": "r²SCAN+rVV10", "program": "our DFT code", "energy_above_hull_meV_per_atom": 1, "magnetic_order": "none"}, "run_times": {"this_property": ["Our DFT code, r²SCAN+rVV10 single point with Bader charges (12 atoms, 120 k-points): 20 s on 16 vCPUs (Intel Xeon)."]}}